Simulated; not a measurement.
{"series": "Core levels of the products of the adsorption of GaCl3 on bare silicides and aluminides", "what_changes": "the compound", "about": "These values are gathered from the members' own records, and the series may have further members that aren't given here. A pair of members is compared in the methods that have both. The methods disagree on it if two put it in opposite orders, each by more than any stated margin, and it's otherwise too close to tell if one is within that margin. Signs are counted likewise. A percentage is null where the mean size is within the margin. Agreement between methods doesn't show that they're right.", "quantities": [{"quantity": "Ga 2p3/2 binding energy from the Fermi level, in eV", "methods_and_checks": ["Plane-wave PAW DFT in VASP 6.6.1, as the difference of total energies with and without a core hole, corrected on a surface for the hole's periodic images. Each functional takes the same structure, which r²SCAN+rVV10 in our DFT code relaxed, mostly from a learned potential's proposal. Each element's binding energies are tied to one measured line, so the functionals' agreement on their size shows little, and it's their changes between members that test them. The runs have a frozen core, and on our test molecules r²SCAN's 2p shifts of Al, Si, P and S were on average 6 to 7% larger than all-electron PySCF's, by up to 0.6 eV, and some metals' were off by as large a share or more. A small shift whose initial- and final-state parts nearly cancel can be off by a larger one. A member with unlike atoms of an element gives the sort that its note names. Unless the quantity names an element, that atom can be of another element from one member to the next, as the one that binds comes first. Outside metals each face has its own zero, its vacuum level, so a change of binding energy between faces includes that of their potentials, and spectra wouldn't show it as it stands. Members can differ in their site and coverage, and their own records have the known errors."], "members": [{"member": "bare C54-TiSi₂(001)", "note": "2p3/2 of Ga, bonded to Si of the surface; its sort is unchecked against measurements", "r²SCAN": 1117.16, "RPBE": 1117.12, "PBEsol": 1117.15}, {"member": "bare CoSi₂(111), ending in a Si–Co–Si trilayer", "note": "2p3/2 of Ga in Cl2Ga, bonded to 2 Cl, and to Co and Si of the surface; its sort is unchecked against measurements", "r²SCAN": 1117.29, "RPBE": 1117.22, "PBEsol": 1117.19}, {"member": "bare NiSi(010), in the setting Pnma, whose b is the shortest axis", "note": "2p3/2 of Ga in Cl2Ga, bonded to 2 Cl, and to 2 Si of the surface; its sort is unchecked against measurements", "r²SCAN": 1116.45, "RPBE": 1116.41, "PBEsol": 1116.39}, {"member": "bare NiAl(110)", "note": "2p3/2 of Ga in Cl2Ga, bonded to 2 Cl, and to 2 Ni of the surface; its sort is unchecked against measurements", "r²SCAN": 1117.2, "RPBE": 1117.13, "PBEsol": 1117.1}, {"member": "bare RuAl(110)", "note": "2p3/2 of Ga in ClGa, bonded to Cl, and to 2 Ru of the surface; its sort is unchecked against measurements", "r²SCAN": 1116.45, "RPBE": 1116.45, "PBEsol": 1116.43}], "agreement": {"margin": 0.1, "all methods": {"on_each_member's_sign": {"agree": 5, "disagree": 0}, "on_each_pair's_order": {"agree": 6, "disagree": 0, "too_close_to_tell": 4}}, "RPBE against r²SCAN": {"on_each_member's_sign": {"agree": 5, "disagree": 0}, "on_each_pair's_order": {"agree": 6, "disagree": 0, "too_close_to_tell": 4}, "mean_difference": -0.044, "mean_absolute_difference_as_percent_of_the_mean_size": 0.0, "mean_absolute_difference_in_changes_between_members_as_percent_of_their_mean_size": 7.0}, "PBEsol against r²SCAN": {"on_each_member's_sign": {"agree": 5, "disagree": 0}, "on_each_pair's_order": {"agree": 6, "disagree": 0, "too_close_to_tell": 4}, "mean_difference": -0.058, "mean_absolute_difference_as_percent_of_the_mean_size": 0.0, "mean_absolute_difference_in_changes_between_members_as_percent_of_their_mean_size": 10.7}}}, {"quantity": "Cl 2p3/2 binding energy from the Fermi level, in eV", "methods_and_checks": ["Plane-wave PAW DFT in VASP 6.6.1, as the difference of total energies with and without a core hole, corrected on a surface for the hole's periodic images. Each functional takes the same structure, which r²SCAN+rVV10 in our DFT code relaxed, mostly from a learned potential's proposal. Each element's binding energies are tied to one measured line, so the functionals' agreement on their size shows little, and it's their changes between members that test them. The runs have a frozen core, and on our test molecules r²SCAN's 2p shifts of Al, Si, P and S were on average 6 to 7% larger than all-electron PySCF's, by up to 0.6 eV, and some metals' were off by as large a share or more. A small shift whose initial- and final-state parts nearly cancel can be off by a larger one. A member with unlike atoms of an element gives the sort that its note names. Unless the quantity names an element, that atom can be of another element from one member to the next, as the one that binds comes first. Outside metals each face has its own zero, its vacuum level, so a change of binding energy between faces includes that of their potentials, and spectra wouldn't show it as it stands. Members can differ in their site and coverage, and their own records have the known errors."], "members": [{"member": "bare C54-TiSi₂(001)", "note": "2p3/2 of Cl, bonded to Ti of the surface; its sort is unchecked against measurements", "r²SCAN": 198.31, "RPBE": 198.34, "PBEsol": 198.4}, {"member": "bare CoSi₂(111), ending in a Si–Co–Si trilayer", "note": "2p3/2 of Cl, bonded to Si and Co of the surface; its sort is unchecked against measurements", "r²SCAN": 198.78, "RPBE": 198.81, "PBEsol": 198.86}, {"member": "bare NiSi(010), in the setting Pnma, whose b is the shortest axis", "note": "2p3/2 of Cl, bonded to Si of the surface; its sort is unchecked against measurements", "r²SCAN": 198.46, "RPBE": 198.48, "PBEsol": 198.49}, {"member": "bare NiAl(110)", "note": "2p3/2 of Cl, bonded to Al and 2 Ni of the surface; its sort is unchecked against measurements", "r²SCAN": 198.9, "RPBE": 198.93, "PBEsol": 198.98}, {"member": "bare RuAl(110)", "note": "2p3/2 of Cl, bonded to Al and 2 Ru of the surface; its sort is unchecked against measurements", "r²SCAN": 198.87, "RPBE": 198.92, "PBEsol": 198.98}], "agreement": {"margin": 0.1, "all methods": {"on_each_member's_sign": {"agree": 5, "disagree": 0}, "on_each_pair's_order": {"agree": 7, "disagree": 0, "too_close_to_tell": 3}}, "RPBE against r²SCAN": {"on_each_member's_sign": {"agree": 5, "disagree": 0}, "on_each_pair's_order": {"agree": 8, "disagree": 0, "too_close_to_tell": 2}, "mean_difference": 0.032, "mean_absolute_difference_as_percent_of_the_mean_size": 0.0, "mean_absolute_difference_in_changes_between_members_as_percent_of_their_mean_size": 3.8}, "PBEsol against r²SCAN": {"on_each_member's_sign": {"agree": 5, "disagree": 0}, "on_each_pair's_order": {"agree": 7, "disagree": 0, "too_close_to_tell": 3}, "mean_difference": 0.078, "mean_absolute_difference_as_percent_of_the_mean_size": 0.0, "mean_absolute_difference_in_changes_between_members_as_percent_of_their_mean_size": 10.7}}}, {"quantity": "shift from the substrate's own line, of a surface atom that the species has changed, in eV", "methods_and_checks": ["Plane-wave PAW DFT in VASP 6.6.1, as the difference of total energies with and without a core hole, corrected on a surface for the hole's periodic images. Each functional takes the same structure, which r²SCAN+rVV10 in our DFT code relaxed, mostly from a learned potential's proposal. Each element's binding energies are tied to one measured line, so the functionals' agreement on their size shows little, and it's their changes between members that test them. The runs have a frozen core, and on our test molecules r²SCAN's 2p shifts of Al, Si, P and S were on average 6 to 7% larger than all-electron PySCF's, by up to 0.6 eV, and some metals' were off by as large a share or more. A small shift whose initial- and final-state parts nearly cancel can be off by a larger one. A member with unlike atoms of an element gives the sort that its note names. Unless the quantity names an element, that atom can be of another element from one member to the next, as the one that binds comes first. Outside metals each face has its own zero, its vacuum level, so a change of binding energy between faces includes that of their potentials, and spectra wouldn't show it as it stands. Members can differ in their site and coverage, and their own records have the known errors."], "members": [{"member": "bare C54-TiSi₂(001)", "note": "2p3/2 of surface Ti bonded to 8 Si, and to Cl of the species; its sort is unchecked against measurements", "r²SCAN": 0.86, "RPBE": 0.79, "PBEsol": 0.79}, {"member": "bare CoSi₂(111), ending in a Si–Co–Si trilayer", "note": "2p3/2 of surface Co bonded to 7 Si, and to Ga of the species; its sort is unchecked against measurements", "r²SCAN": -0.04, "RPBE": -0.06, "PBEsol": -0.05}, {"member": "bare NiSi(010), in the setting Pnma, whose b is the shortest axis", "note": "2p3/2 of surface Ni bonded to 4 Si, and to Cl of the species; its sort is unchecked against measurements", "r²SCAN": -0.91, "RPBE": -0.89, "PBEsol": -0.88}, {"member": "bare NiAl(110)", "note": "2p3/2 of surface Ni bonded to 6 Al and 4 Ni, and to Ga of the species; its sort is unchecked against measurements", "r²SCAN": 0.27, "RPBE": 0.23, "PBEsol": 0.22}, {"member": "bare RuAl(110)", "note": "3d5/2 of surface Ru bonded to 6 Al and 4 Ru, and to Ga of the species; its sort is unchecked against measurements", "r²SCAN": 0.01, "RPBE": 0.0, "PBEsol": 0.0}], "agreement": {"margin": 0.1, "all methods": {"on_each_member's_sign": {"agree": 3, "disagree": 0, "too_close_to_tell": 2}, "on_each_pair's_order": {"agree": 9, "disagree": 0, "too_close_to_tell": 1}}, "RPBE against r²SCAN": {"on_each_member's_sign": {"agree": 3, "disagree": 0, "too_close_to_tell": 2}, "on_each_pair's_order": {"agree": 9, "disagree": 0, "too_close_to_tell": 1}, "mean_difference": -0.024, "mean_absolute_difference_as_percent_of_the_mean_size": 7.7, "mean_absolute_difference_in_changes_between_members_as_percent_of_their_mean_size": 5.5}, "PBEsol against r²SCAN": {"on_each_member's_sign": {"agree": 3, "disagree": 0, "too_close_to_tell": 2}, "on_each_pair's_order": {"agree": 9, "disagree": 0, "too_close_to_tell": 1}, "mean_difference": -0.022, "mean_absolute_difference_as_percent_of_the_mean_size": 8.1, "mean_absolute_difference_in_changes_between_members_as_percent_of_their_mean_size": 6.2}}}]}